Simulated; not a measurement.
{"formula": "Y2(CN2)3", "space_group": "C2/m", "property": "point defect", "of": {"defect": "Mg on Y's site"}, "method": {"name": "DD-RSH-CAM supercell at one k-point, with the atoms held where r²SCAN left them after a search in PBEsol, and corrected for its size", "program": "VASP 6.6.1, with our DFT code for the band gap and the permittivities, and pydefect 0.10.1 for the correction", "known_error": "Four deep acceptors' levels were 0.4 to 1.2 eV deeper than measured."}, "notes": ["Charges from +1 to −1 were calculated, in a supercell of 66 atoms whose images lie 10.1 Å apart. There, at one mean-value k-point, away from Γ, VASP relaxed five defect structures with PBEsol, and then, with r²SCAN, the best at each charge that the defect held. A relaxation stops, often at its first step in the second functional, once it is predicted to gain under 4 meV more in the first or 8 meV in the second, and that gain is counted. One that runs out of steps may have up to 50 meV left. The size correction (after Kumagai and Oba) uses a static permittivity of 7.9 to 15.9 by axis.", "Only the nearest neighbours are listed, so longer bonds may be left out.", "The remaining notes are on the crystal's structure and ground state.", "The gap in r²SCAN is typically 20 to 30% too narrow, by our tests."], "values": {"host_band_gap_eV": 4.54, "stable_charges": [0, -1], "further_charges_may_be_stable": true, "transition_levels": [{"charges": "0/-1", "above_valence_band_eV": 1.31, "below_conduction_band_eV": 3.23}]}, "structure": {"cell": {"a": 14.299, "b": 3.779, "c": 5.22, "beta": 95.95}, "sites": [["Y", "4i", 0.1342, 0, 0.5704], ["C", "2a", 0, 0, 0], ["C", "4i", 0.3284, 0, 0.9057], ["N", "4i", 0.0118, 0, 0.2354], ["N", "4i", 0.31, 0, 0.6682], ["N", "4i", 0.3434, 0, 0.1377]], "relaxed_in": "r²SCAN", "starting_structure": "a calculated one from the Materials Cloud three-dimensional crystals database, as copied in the data set Massive Atomic Diversity"}, "ground_state": {"method": "r²SCAN", "program": "our DFT code", "energy_above_hull_meV_per_atom": 0, "magnetic_order": "none"}, "notes_on_the_results": {"notes": ["VASP then ran DD-RSH-CAM on three of the defect's structures and on the perfect cell, with the atoms held. Those are the states that were stable in r²SCAN or might become so, and the hybrid hasn't tested any other charge. The valence-band top is the perfect cell's highest level, moved by r²SCAN's step from its k-point to the true top, and the gap of 4.5 eV is DD-RSH-CAM's by our DFT code. DD-RSH-CAM's share of exact exchange falls from 100% at short range to 24% at long range, which is the inverse of the crystal's electronic permittivity, and is half way between at 0.3 Å.", "As the Fermi level rises through the gap, the defect's charge goes from 0 to −1. (0/−1) lies 1.31 eV above the valence-band top and 3.23 eV below the conduction-band bottom. No positive state was found to be stable in the gap (but no starting structure put a second hole into the first one's distortion).", "Counting from the valence-band top, the study from r²SCAN's energies, in HSE06's gap of 3.6 eV, has (0/−1) at 1.04 eV. That puts (0/−1) 2.53 eV below HSE06's conduction-band bottom. That study's energy at a charge of 0 isn't plain r²SCAN's, whose self-interaction tends to spread a carrier. The trapped hole's energy is taken from its orbital, as calculated in the same structure without that carrier.", "At a charge of −1, it has 7 N at 2.25 to 2.48 Å, where Y had 7 N at 2.34 to 2.51 Å. At a charge of 0, with one unpaired electron and 69% of the atoms' spin on two N, it has 6 N at 2.25 to 2.40 Å, where Y had 7 N at 2.34 to 2.51 Å (of which 1 N is now 2.95 Å away), and lies 0.3 Å off the site.", "With self-interaction taken out, the study in r²SCAN traps a hole 1.04 eV from the valence-band top, at a charge of 0. Methods can differ by half an eV or more on such a carrier, even on one structure."]}, "run_times": {"this_property": ["Our DFT code, r²SCAN DFPT permittivity and Born charges with their ground state (11 atoms, 135 k-points, further k-points of its own for the field's response): 9 s on 16 vCPUs (Intel Xeon).", "Our DFT code, RPA@r²SCAN dielectric matrix at one q-point with its ground state (11 atoms, 6 k-points, 1,259 empty bands, 150 eV screening cutoff): 17 s on 16 vCPUs (AMD EPYC).", "Our DFT code, DD-RSH-CAM single point (11 atoms, 72 k-points): 26 s on 16 vCPUs (AMD EPYC).", "Our DFT code, DD-RSH-CAM's screened stand-in single point with band energies (11 atoms, 72 k-points, bands at 3 k-points): 58 s on 16 vCPUs (AMD EPYC).", "Our DFT code, r²SCAN single point (11 atoms, 72 k-points): 6 s on 4 vCPUs (Intel Xeon).", "Our DFT code, HSE06 single point with band energies (11 atoms, 72 k-points, bands at 3 k-points): 37 s on 16 vCPUs (AMD EPYC).", "Our DFT code, r²SCAN single point with band energies (11 atoms, 162 k-points, bands at 4 k-points): 8 s on 4 vCPUs (AMD EPYC).", "Our DFT code, r²SCAN DFPT Γ-point phonons, permittivity and Born charges with their ground state (11 atoms, 135 k-points, further k-points of its own for the field's response): 19 s on 16 vCPUs (AMD EPYC).", "pydefect, finite-size charge corrections, 13 runs: 2 to 3 s each on 4 vCPUs, summing to 32 s.", "Its runs, timed or not, include those on the perfect crystal, and the semilocal search for the defect's structures."]}}